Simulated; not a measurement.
{"formula": "CaZn2P2", "space_group": "P-3m1", "property": "relaxed structure and ground state", "method": {"name": "PBE+D3", "program": "dft", "in_general": "The crystal is relaxed with density functional theory in a plane-wave PAW code, using PBE+D3, with spin. That is PBE, a GGA functional, with the D3(BJ) correction for dispersion forces. DFT starts from a learned potential's guess (PET-MAD or PET-OMat) where that lies near the starting structure, and from the starting structure too where the guess goes far. A few collinear magnetic orders are tried wherever a moment survives, and the relaxation keeps the starting symmetry unless such an order lowers it. All this is at 0 K, for perfectly ordered crystals, without zero-point energy, spin–orbit coupling or a Hubbard U."}, "structure": {"cell": {"a": 3.984, "c": 6.711}, "sites": [["Ca", "1a", 0, 0, 0], ["Zn", "2d", "1/3", "2/3", 0.3666], ["P", "2d", "1/3", "2/3", 0.7403]], "relaxed_in": "PBE+D3", "starting_structure": "a measured one from the Crystallography Open Database", "before_relaxation": {"space_group": "P-3m1", "cell": {"a": 4.038, "c": 6.836}, "sites": [["Ca", "1a", 0, 0, 0], ["Zn", "2d", "1/3", "2/3", 0.3682], ["P", "2d", "1/3", "2/3", 0.7394]]}}, "values": {"volume_Å3_per_atom": 18.45, "density_g_per_cm3": 4.19, "formation_energy_eV_per_atom": -0.738, "band_gap_eV": 0.83, "least_direct_gap_eV": 1.1, "magnetic_order": "none"}, "measured": ["Measured at an unlisted temperature: a = 4.038 Å and c = 6.836 Å (Zeitschrift für Naturforschung B 32, 753, 1977; COD 7221217). The relaxed volume is 4.4% smaller. In the measured cell, the relaxed fractional coordinates put every atom within 0.02 Å of its measured place."], "notes_on_the_results": {"notes": ["Relaxed CaZn₂P₂: space group P-3m1, 5 atoms in the primitive cell, 18.45 Å³ per atom, 4.19 g/cm³", "Neighbours: Ca has 6 P at 2.89 Å [CaP₆ octahedron]. Zn has 4 P (3 at 2.41 and 1 at 2.51 Å) and 3 Zn at 2.92 Å [ZnP₄ tetrahedron]. P has 4 Zn (3 at 2.41 and 1 at 2.51 Å) and 3 Ca at 2.89 Å. The shortest Ca–Zn distance is 3.37 Å and Ca–Ca 3.98 Å.", "Formation energy: −0.738 eV per atom, from fcc Ca (space group Fm-3m), hcp Zn (space group P6_3/mmc) and black P (space group Cmce; measured enthalpies usually start from red P or else from white P, which lies higher).", "Magnetism: no moments survive from a start with parallel spins.", "Band gap (PBE+D3): 0.83 eV, indirect, from Γ to M. The least direct gap is 1.10 eV, at Γ."]}, "run_times": {"this_calculation": ["PBE+D3 single point, 3 runs (5 atoms): from 3 s (144 k-points, spin-polarised) to 10 s (576 k-points) on 4 vCPUs, summing to 16 s.", "PBE+D3 relaxation (5 atoms, 243 k-points, 6 steps): 4 s on 4 vCPUs (AMD EPYC).", "PBE+D3 single point with band energies, 2 runs (5 atoms, 288 k-points): 3 s (bands at 9 k-points) and 5 s (bands at 162 k-points) on 4 vCPUs (AMD EPYC).", "s-dftd3, D3 dispersion energies at several volumes (5 atoms): 2 s on 4 vCPUs (AMD EPYC).", "Together these used 2.0 vCPU-minutes."]}}